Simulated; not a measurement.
{"formula": "HoMo6Se8", "space_group": "R-3", "property": "Bader charges", "method": {"name": "r²SCAN, with Bader's analysis of the density", "program": "our DFT code", "known_error": "In our tests on ten compounds of lanthanides with 4f in the core, our DFT code's charge on the lanthanide was 0.03 to 0.08 e higher than VASP's, and no other element's differed by more."}, "notes": ["A Bader charge is not an oxidation state: in a salt it's usually smaller, and in an alloy it also counts how the atoms share the space.", "Our own script averages the atoms' charges, and gives any maximum of the density on a bond between two like atoms of a non-metal or metalloid to those atoms.", "Electrons between the atoms, as in an electride, count as an atom's unless the density has a maximum there.", "The remaining notes are on the crystal's structure and ground state.", "Ho is calculated as trivalent, with its 4f electrons held in the core, so their moment and levels are left out. Its PAW file is pslibrary's, regenerated with an added f projector that was set by agreement with VASP."], "values": {"mean_charges_e": {"Ho": 1.93, "Mo": 0.82, "Se": -0.85}, "mean_basin_volumes_Å3": {"Ho": 16.9, "Mo": 14.2, "Se": 25.7}}, "structure": {"cell": {"a": 9.5, "c": 11.795}, "sites": [["Ho", "3a", 0, 0, 0], ["Mo", "18f", 0.0177, 0.1697, 0.4061], ["Se", "6c", 0, 0, 0.2363], ["Se", "18f", 0.0061, 0.6265, 0.7485]], "relaxed_in": "r²SCAN", "starting_structure": "a calculated one from the Materials Project"}, "ground_state": {"method": "r²SCAN", "program": "our DFT code", "energy_above_hull_meV_per_atom": 18, "magnetic_order_without_4f_moments": "none"}, "notes_on_the_results": {"notes": ["The remaining notes are on the crystal's structure and ground state.", "The ground state's Fermi level lies about 0.2 eV below a gap of about 1.0 eV, with 1 hole between them for every 15 atoms."]}, "run_times": {"this_property": ["Our DFT code, r²SCAN single point with Bader charges (15 atoms, 320 k-points): 23 s on 16 vCPUs (AMD EPYC)."]}}